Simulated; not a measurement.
{"formula": "MgHfIrAl", "space_group": "F-43m", "property": "band gap", "method": {"name": "HSE06, without phonons or spin–orbit coupling, but for the values that name the coupling", "program": "dft", "known_error": "In our tests on nine compounds of Pd, Pt or Ir without moments, none an oxide, fluoride or chloride, HSE06 missed the measured gap by 0.3 eV on average, either way."}, "notes": ["In our tests on eight semiconductors of Ru or Ir, HSE06's gaps were 0.3 eV wider than measured on average, and r²SCAN's were the nearer in six.", "The change that spin–orbit coupling makes to the gap is from HSE06 made self-consistent with it."], "values": {"band_gap_eV": 1.52, "gap_type": "indirect", "valence_top_at": "L", "conduction_bottom_at": "X", "least_direct_gap_eV": 1.94, "least_direct_gap_at": "L", "band_gap_with_spin_orbit_eV": 1.52, "least_direct_gap_with_spin_orbit_eV": 1.87}, "structure": {"cell": {"a": 6.387}, "sites": [["Mg", "4a", 0, 0, 0], ["Hf", "4c", 0.25, 0.25, 0.25], ["Ir", "4b", 0.5, 0.5, 0.5], ["Al", "4d", 0.75, 0.75, 0.75]], "relaxed_in": "r²SCAN", "starting_structure": "a calculated one from the Open Quantum Materials Database"}, "ground_state": {"method": "r²SCAN", "program": "dft", "energy_above_hull_meV_per_atom": 56, "band_gap_eV": 1.22, "band_gap_with_spin_orbit_eV": 1.21, "magnetic_order": "none"}, "run_times": {"this_property": ["HSE06 single point with band energies (4 atoms, 6×6×6 k-mesh, bands at 1 k-point): 10 s on 16 vCPUs (AMD EPYC).", "HSE06 single point (4 atoms, 4×4×4 k-mesh): 7 s on 16 vCPUs (AMD EPYC).", "HSE06+SOC single point (4 atoms, 4×4×4 k-mesh): 13 s on 16 vCPUs (AMD EPYC).", "Together these used 8.0 vCPU-minutes."]}}